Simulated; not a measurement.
{"formula": "Ba2ZrS4", "space_group": "I4/mmm", "property": "infrared spectrum", "method": {"name": "r²SCAN+rVV10, from the harmonic vibrations at Γ and the Born charges, with the response to a field in r²SCAN", "program": "dft", "known_error": "In our tests of r²SCAN on 200 measured infrared and Raman lines of 41 crystals, half of the frequencies were within 1.6% and nine in ten within 7%, soft ones worst, but no intensity was compared with a measurement."}, "notes": ["By symmetry, the optical modes are 2A1g + 2Eg, seen in Raman spectra alone; 3A2u + 4Eu, seen in infrared spectra alone; and B2u, seen in neither.", "The lines are at their harmonic, transverse frequencies. Stability away from Γ wasn't calculated. Only some are described one by one, mostly the strongest. Intensities are areas, averaged over directions and for a mole of the formula as it's written. A relative one has the largest as 100, and is null where symmetry forbids the line. Brackets give the direction of the field that is absorbed. Only the main shares of the kinetic energy are given. A line with no motion named may still stretch bonds."], "caution": "The crystal's structure or ground state is in some doubt; see the notes after the results.", "structure": {"cell": {"a": 4.96, "c": 15.76}, "sites": [["Ba", "4e", 0, 0, 0.3582], ["Zr", "2a", 0, 0, 0], ["S", "4c", 0, 0.5, 0], ["S", "4e", 0, 0, 0.1636]], "relaxed_in": "r²SCAN+rVV10", "starting_structure": "a calculated one from the Materials Project"}, "values": {"infrared_active_lines": 7, "strongest_line_cm-1": 367, "its_intensity_km_per_mol": 2193, "total_intensity_km_per_mol": 6225, "highest_polar_longitudinal_frequency_cm-1": 439, "lines": [{"frequency_cm-1": 58, "symmetry": "Eg", "relative_intensity": null, "raman_active": true, "kinetic_energy": "Ba 100%"}, {"frequency_cm-1": 60, "symmetry": "Eu (⊥ c)", "relative_intensity": 19, "raman_active": false, "kinetic_energy": "S 61%, Ba 29%"}, {"frequency_cm-1": 93, "symmetry": "Eu (⊥ c)", "relative_intensity": 36, "raman_active": false, "kinetic_energy": "Zr 60%, S 33%"}, {"frequency_cm-1": 123, "symmetry": "Eu (⊥ c)", "relative_intensity": 56, "raman_active": false, "kinetic_energy": "S 89%"}, {"frequency_cm-1": 127, "symmetry": "A2u (∥ c)", "relative_intensity": 5, "raman_active": false, "kinetic_energy": "Ba 43%, Zr 34%, S 23%"}, {"frequency_cm-1": 169, "symmetry": "A2u (∥ c)", "relative_intensity": 32, "raman_active": false, "kinetic_energy": "S 56%, Zr 43%"}, {"frequency_cm-1": 267, "symmetry": "A2u (∥ c)", "relative_intensity": 36, "raman_active": false, "kinetic_energy": "S 94%", "motion": "stretches Zr–S"}, {"frequency_cm-1": 367, "symmetry": "Eu (⊥ c)", "relative_intensity": 100, "raman_active": false, "kinetic_energy": "S 91%", "motion": "stretches Zr–S"}], "all_absorbing_lines_cm-1": [60, 93, 123, 127, 169, 267, 367], "their_relative_intensities": [19, 36, 56, 5, 32, 36, 100]}, "ground_state": {"method": "r²SCAN+rVV10", "program": "dft", "energy_above_hull_meV_per_atom": 0, "magnetic_order": "none"}, "notes_on_the_results": {"notes": ["The Born charges, as means over directions and each element's atoms, are 2.70 for Ba, 6.92 for Zr and −3.08 for S.", "The remaining notes are on the crystal's structure and ground state.", "At its size, the gap in r²SCAN+rVV10 is typically 20 to 40% too narrow, by our tests, and can be under half the real one."]}, "run_times": {"this_property": ["r²SCAN+rVV10 finite-difference Γ-point phonons with their ground state, 2 runs (7 atoms): 1.8 min (147 k-points) and 4.3 min (512 k-points) on 16 vCPUs.", "r²SCAN DFPT permittivity and Born charges with their ground state (7 atoms, 147 k-points, 1,728-point k-mesh for the field's response in a reduced basis): 2.6 min on 16 vCPUs (AMD EPYC).", "Together these used 2.3 vCPU-hours."]}}